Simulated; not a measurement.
{"series": "Zr(CH3)Cp2* (Cp is cyclopentadienyl, C5H5), on the clean faces of conductors", "what_changes": "the face", "about": "These values are gathered from the members' own records, and the series may have further members that aren't given here. A pair of members is compared in the methods that have both. The methods disagree on it if two put it in opposite orders, each by more than any stated margin, and it's otherwise too close to tell if one is within that margin. Signs are counted likewise. A percentage is null where the mean size is within the margin. Agreement between methods doesn't show that they're right.", "quantities": [{"quantity": "the energy of Zr(solid) + 11 CH4(g) → Zr(CH3)Cp2* + 15.5 H2(g), in eV", "methods_and_checks": ["Plane-wave PAW DFT. rev-vdW-DF2 made the structures and vibrations, from starts that learned potentials proposed, and r²SCAN+rVV10, optB88-vdW and RPBE are single points on those structures. optB88-vdW is close kin to rev-vdW-DF2, so their agreement shows little, and RPBE has no dispersion, so it binds large fragments too weakly. A star marks what is adsorbed. Each fragment is alone in its cell on a clean face, where a film that grows is crowded and rough. Energies are electronic, with no zero-point energy unless they say so. Against 9 binding energies of H, O and small molecules on Ru, Rh and Ir, derived from measurements, the mean absolute error was 0.33 eV (29% of the mean size) in rev-vdW-DF2, 0.49 (43%) in r²SCAN+rVV10, 0.33 (29%) in optB88-vdW and 0.29 (25%) in RPBE. In rev-vdW-DF2, all of them were too strong. RPBE's error is mostly that of NH₃ and two alkanes, which it binds too weakly or not at all. In rev-vdW-DF2, 7 differences between them of over 0.2 eV (0.61 on average) were 25% off, and 100% had the right sign. So rev-vdW-DF2 missed our pass mark (0.2 eV and 25%, with differences under 50% off and 85% right in sign). Trends between faces are barely tested. No measured case had a halogen, a precursor or a large ligand, or was on Mo or a compound. In all 26 whole reactions that were checked against tabulated enthalpies (of metal halides, carbonyls and RuO₄), all four methods put the way from the gaseous precursor to the film too far uphill, by a mean 1.6 to 1.9 eV a molecule (47% to 57% of the mean size). Their spread doesn't show this error, and how it's shared among the steps is unknown."], "members": [{"member": "D0₂₃-ZrAl₃(110)", "rev-vdW-DF2": 9.05, "r²SCAN+rVV10": 10.29, "optB88-vdW": 8.88, "RPBE": 11.79}, {"member": "ZrSi₂(021)", "rev-vdW-DF2": 8.77, "r²SCAN+rVV10": 9.86, "optB88-vdW": 8.67, "RPBE": 12.01}], "agreement": {"margin": 0.05, "all methods but RPBE": {"on_each_member's_sign": {"agree": 2, "disagree": 0}, "on_each_pair's_order": {"agree": 1, "disagree": 0}}, "all methods": {"on_each_member's_sign": {"agree": 2, "disagree": 0}, "on_each_pair's_order": {"agree": 0, "disagree": 1}}, "r²SCAN+rVV10 against rev-vdW-DF2": {"on_each_member's_sign": {"agree": 2, "disagree": 0}, "on_each_pair's_order": {"agree": 1, "disagree": 0}, "mean_difference": 1.16, "mean_absolute_difference_as_percent_of_the_mean_size": 13.1, "mean_absolute_difference_in_changes_between_members_as_percent_of_their_mean_size": 53.6}, "optB88-vdW against rev-vdW-DF2": {"on_each_member's_sign": {"agree": 2, "disagree": 0}, "on_each_pair's_order": {"agree": 1, "disagree": 0}, "mean_difference": -0.135, "mean_absolute_difference_as_percent_of_the_mean_size": 1.5, "mean_absolute_difference_in_changes_between_members_as_percent_of_their_mean_size": 25.0}, "RPBE against rev-vdW-DF2": {"on_each_member's_sign": {"agree": 2, "disagree": 0}, "on_each_pair's_order": {"agree": 0, "disagree": 1}, "mean_difference": 2.99, "mean_absolute_difference_as_percent_of_the_mean_size": 33.6, "mean_absolute_difference_in_changes_between_members_as_percent_of_their_mean_size": 178.6}}}]}